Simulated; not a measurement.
{"formula": "TaIrTe4", "space_group": "Pmn2_1", "property": "dilute substitutional solute", "of": {"solute": "Si"}, "method": {"name": "r²SCAN+rVV10 supercell, relaxed in a fixed cell and corrected for its strain", "program": "dft", "known_error": "In pure non-magnetic metals, plain r²SCAN missed 22 measured heats of solution by 0.13 eV on average and up to 0.5, 32 changes of volume by 0.6 Å³ and up to 3.8, with transition metals' the worst, and 18 bindings with a vacancy by 0.07 eV and up to 0.2, and all three heats at saturation were 0.3 to 0.7 eV too high; no compound was checked."}, "notes": ["One atom of Si took the place of one of Te or Ta or Ir in a supercell of 72 atoms that repeats every 11.4 Å, and the atoms were relaxed in the fixed cell. Each of 12 unlike sites was calculated.", "An element's sites are numbered in the order in which the structure lists them.", "The values leave out spin–orbit coupling."], "caution": "Some of these results are doubtful; see the notes after them.", "values": {"replaces": "Te", "site": ["Te", "2a", 0, 0.8459, 0.0943], "heat_of_solution_from_its_element_eV": 0.15, "chemical_potential_of_the_replaced_atom_for_that_heat_from_its_element_eV": -0.25, "heat_of_solution_at_saturation_eV": 0.83, "change_of_volume_Å3_per_solute_atom": -2.2}, "structure": {"cell": {"a": 3.805, "b": 12.533, "c": 13.454}, "sites": [["Ir", "2a", 0, 0.0349, 0], ["Ir", "2a", 0, 0.2537, 0.4928], ["Ta", "2a", 0, 0.5543, 0.0045], ["Ta", "2a", 0, 0.7699, 0.4914], ["Te", "2a", 0, 0.0644, 0.398], ["Te", "2a", 0, 0.1773, 0.8506], ["Te", "2a", 0, 0.3489, 0.1055], ["Te", "2a", 0, 0.3936, 0.6454], ["Te", "2a", 0, 0.5649, 0.3923], ["Te", "2a", 0, 0.694, 0.857], ["Te", "2a", 0, 0.8459, 0.0943], ["Te", "2a", 0, 0.9134, 0.6358]], "relaxed_in": "r²SCAN+rVV10", "starting_structure": "a calculated one from the Materials Project"}, "ground_state": {"method": "r²SCAN+rVV10", "program": "dft", "energy_above_hull_meV_per_atom": 0, "magnetic_order": "none"}, "notes_on_the_results": {"notes": ["Its heat of solution on Te7 is 0.15 eV, counted from Si (space group Fd-3m). That is for the growth of the host that favours the solute most, with a chemical potential, counted from the element at 0 K, of −0.25 eV for Te, in equilibrium with solid TaTe₂ from the Materials Project and solid TaIr₃ from the Materials Project. The heat would be 0.17 eV on Te1, 0.43 eV on Ta2, 0.51 eV on Ta1, 0.74 eV on Ir1, 0.83 eV on Ir2, 1.35 eV on Te5, 1.37 eV on Te3, 1.44 eV on Te6, 1.45 eV on Te8, 1.65 eV on Te2 and 1.68 eV on Te4, in the growth that favours each. So those differences needn't be site preferences. The Si prefers the site of Te7 to that of Ta2 by 0.84 eV where the host is grown poorest in Te, and the site of Te7 to that of Ta2 by 0.07 eV where it is poorest in Ta or Ir. At saturation the heat on Te7 is 0.83 eV, with chemical potentials, counted from the elements at 0 K, of −0.54 eV for Si and −0.10 eV for Te, in equilibrium with solid IrSiTe from Alexandria, solid Ta₂SiTe₄ (structure by analogy) and solid TaIrSi from the Materials Project. That heat depends on how stable solid IrSiTe and solid Ta₂SiTe₄ really are, for which only a predicted structure was used. The higher the heat at saturation, the less dissolves.", "With the Si on Te7, relaxing moves the nearest atoms: 3 Ir by 0.03 Å inwards. The Si ends 0.72 Å off the site, and as nearest neighbours has 3 Ir at 2.34 to 2.38 Å. By the cell's stress and the host's bulk modulus, each atom of Si would shrink the crystal by 2.2 Å³, or 8% of a mean atom's volume. This state has no moments, and no run started with one on the solute.", "On Te1 the Si would change the volume by −2.1 Å³, ends 0.73 Å off the site, and has 3 Ir at 2.34 to 2.38 Å. On Ta2 it would change the volume by +7.9 Å³, ends 0.60 Å off the site, and has 6 Te at 2.59 to 2.81 Å. On Ta1 it would change the volume by +7.7 Å³, ends 0.58 Å off the site, and has 6 Te at 2.59 to 2.78 Å. On Ir1 it would change the volume by +5.3 Å³, and has 6 Te at 2.63 to 2.68 Å and 2 Ta at 3.79 Å.", "No site between the atoms was calculated. Each cell was relaxed again after the Si had been pushed 0.3 Å off its place, so that no symmetry could hold it. That gained no more than 0.02 eV. A lower form may still have been missed. Zero-point motion and the entropy of vibrations are left out.", "Only the neutral solute was calculated. The host's bands only touch or overlap slightly, so the real crystal may have a gap, and a charged solute may then cost less.", "The remaining notes are on the crystal's structure and ground state.", "The ground state's bands, in r²SCAN+rVV10, touch or overlap only slightly, and that functional can close a real gap."]}, "run_times": {"this_property": ["Choice of a supercell: 1 s on 16 vCPUs (AMD EPYC).", "r²SCAN+rVV10 single point, 27 runs: from 55 s (24 atoms, 288 k-points) to 24 min (72 atoms, 96 k-points, spin-polarised) on 16 vCPUs (Intel Xeon), summing to 2.1 h.", "r²SCAN+rVV10 relaxation in a fixed cell, 38 runs (72 atoms, 8 k-points): from 74 s (7 steps) to 6.4 min (spin-polarised, 7 steps) on 16 vCPUs, summing to 95 min.", "Together these used 60 vCPU-hours.", "Its runs, timed or not, include those on the perfect crystal, but not any shared ones behind its elements' energies and its competing phases."]}}